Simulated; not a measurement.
{"series": "A surface atom desorbs with its end groups (the surface: Si(110), with one H on each top Si atom; the site: 1; the atom's end groups: X₂; the atom's bonds to the solid: 2; the earlier steps: 1 × HX; what leaves with it: X₂)", "what_changes": "the halogen X", "about": "These values are gathered from the members' own records, and the series may have further members that aren't given here. A pair of members is compared in the methods that have both. The methods disagree on it if two put it in opposite orders, each by more than any stated margin, and it's otherwise too close to tell if one is within that margin. Signs are counted likewise. A percentage is null where the mean size is within the margin. Agreement between methods doesn't show that they're right.", "quantities": [{"quantity": "the barrier from the lowest earlier minimum on the surface to the saddle, in eV"}, {"quantity": "the largest rise on the whole way from the reactants to the products, any desorption included, in eV", "methods_and_checks": ["Plane-wave PAW DFT on slabs in VASP 6.6.1, with no zero-point terms. A learned potential proposed the structures, r²SCAN+rVV10 converged them, and any other method is a single point on those. Against seven measured activation energies of eliminations from silanes, halodisilanes and germanes in the gas, r²SCAN+rVV10 with zero-point terms was off by 0.18 eV on average (8%), and missed our mark on the changes between like reactions (0.28 eV off, or about 100% of their mean size). On those molecules ωB97M-V (7%) and CCSD(T) (5%) met our marks. Taking SiF₂, SiCl₂, GeCl₂ or GeBr₂ out of a whole dimer on a perfect (100) terrace needed about twice the energy that their measured desorption temperatures imply (2.1 eV or 93% more, for an assumed prefactor of 10¹⁴ per second), which missed our mark, so a real face probably loses them by another route. These checks, and any counts of repeated searches, are from calculations in our DFT code, another code. The quickest 26 of 28 steps that were searched afresh in both codes had the same sort of outcome, though in one a search found only a part of the path. Their r²SCAN+rVV10 barriers and other energies differed by a mean 0.018 eV (under 2%), and by at most 0.05 eV but for two reaction energies (0.13 and 0.28 eV), whose searches probably found different products. The other 2 weren't compared. RPBE has no dispersion term, so can put a state that dispersion binds, as it does a large adsorbed molecule, far too high. The methods' agreement is therefore also counted without it. A value “on a cluster” is a hybrid's on the slab, corrected to the named method on a cluster that is cut from it, and so isn't independent of that hybrid's."]}, {"quantity": "the reaction energy, in eV", "methods_and_checks": ["Plane-wave PAW DFT on slabs in VASP 6.6.1, with no zero-point terms. A learned potential proposed the structures, r²SCAN+rVV10 converged them, and any other method is a single point on those. Against seven measured activation energies of eliminations from silanes, halodisilanes and germanes in the gas, r²SCAN+rVV10 with zero-point terms was off by 0.18 eV on average (8%), and missed our mark on the changes between like reactions (0.28 eV off, or about 100% of their mean size). On those molecules ωB97M-V (7%) and CCSD(T) (5%) met our marks. Taking SiF₂, SiCl₂, GeCl₂ or GeBr₂ out of a whole dimer on a perfect (100) terrace needed about twice the energy that their measured desorption temperatures imply (2.1 eV or 93% more, for an assumed prefactor of 10¹⁴ per second), which missed our mark, so a real face probably loses them by another route. These checks, and any counts of repeated searches, are from calculations in our DFT code, another code. The quickest 26 of 28 steps that were searched afresh in both codes had the same sort of outcome, though in one a search found only a part of the path. Their r²SCAN+rVV10 barriers and other energies differed by a mean 0.018 eV (under 2%), and by at most 0.05 eV but for two reaction energies (0.13 and 0.28 eV), whose searches probably found different products. The other 2 weren't compared. RPBE has no dispersion term, so can put a state that dispersion binds, as it does a large adsorbed molecule, far too high. The methods' agreement is therefore also counted without it. A value “on a cluster” is a hybrid's on the slab, corrected to the named method on a cluster that is cut from it, and so isn't independent of that hybrid's."], "agreement": {"margin": 0.03, "all methods": {"on_each_pair's_order": {"agree": 6, "disagree": 0}}, "HSE06-D3(BJ) against r²SCAN+rVV10": {"on_each_pair's_order": {"agree": 6, "disagree": 0}, "mean_difference": 0.33, "mean_absolute_difference_as_percent_of_the_mean_size": 23.6}, "ωB97M-V on a cluster against r²SCAN+rVV10": {"on_each_pair's_order": {"agree": 6, "disagree": 0}, "mean_difference": -0.0425, "mean_absolute_difference_as_percent_of_the_mean_size": 9.1}}}]}